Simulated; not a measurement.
{"material": "perovskite SrTiO₃ with 2 Ga for Ti and 1 O vacancy in 8 formula units, in the lowest arrangement found, stress-free", "wanted": "its permittivity, soft modes and gap, as a capacitor's dielectric", "series": ["perovskite SrTiO₃ with 2 M for Ti and 1 O vacancy in 8 formula units, in the lowest arrangement found, stress-free: M changes", "perovskite SrTiO₃ with n times 2 Ga for Ti and 1 O vacancy, in the lowest arrangement found, stress-free: the share changes", "perovskite ATiO₃ with 2 Ga for Ti and 1 O vacancy in 8 formula units, in the lowest arrangement found, stress-free: A changes", "perovskite SrMO₃ with 2 Ga for M and 1 O vacancy in 8 formula units, in the lowest arrangement found, stress-free: M changes"], "method": "Plane-wave PAW DFT in VASP 6.6.1 (a patched build, r10), at 0 K and without spin, in a neutral periodic cell, Sr₈Ti₆Ga₂O₂₃. It has a cutoff of 600 eV, mostly the GW potentials, a correction for Pulay stress, and 8 k-points, moved a quarter of a step off Γ. The learned potential PET-MAD relaxed all 11 distinct arrangements of the added and missing atoms. It then searched for distortions from 188 shaken starts, and PBEsol relaxed its lowest minimum. The arrangements had two searches, of which the second and longer favoured symmetric ones, and replaced the first only if PBEsol put it 3 meV per formula unit lower. As the cell repeats, its added Ga atoms form endless rows of sites under 4 Å apart. Each functional relaxed the atoms and the lattice itself, and went on downhill wherever a vibration at Γ was unstable, alone or with a strain, whose stiffness was taken from the learned potential. So only distortions with this cell's period were tried. Force constants are by central differences: along all 114 directions in PBEsol, and along the soft and polar ones (19 in r²SCAN+rVV10 and 24 in the LDA) in the others, with PBEsol's between the rest. Optical permittivities and Born charges are by perturbation theory, which VASP doesn't have for meta-GGAs. So each permittivity that is labelled r²SCAN+rVV10 has that functional's structure and forces, but PBEsol's optical part and Born charges on that structure. For fields of 1 MV/cm, the atoms are relaxed at fixed strain under the field's forces on their zero-field Born charges, with the symmetry that the field leaves. Gaps are on a finer mesh through Γ. A hybrid's is for the r²SCAN+rVV10 structure, as PBEsol's gap there plus the hybrid's change from it on a coarse mesh. The dielectric-dependent hybrid is PBE0 with its share of exact exchange set to 1 over PBEsol's mean optical permittivity there. In r²SCAN+rVV10 the force on an atom of Ga has a numerical ripple as it crosses the real-space grid. That was measured by sliding the whole crystal rigidly, at one k-point, and taken off the force constants, though some of it remains in the structure and in the values in a field. ", "definitions": "Permittivities are relative and at fixed strain, for one domain with classical ions at 0 K, and have no part from moving walls, hopping defects or carriers. a, b and c are the conventional axes of the ideal perovskite structure, as this cell deforms them. Where it shears them, values along a, b and c are along the three perpendicular directions that lie nearest to them. A mean is a third of the trace. A numerical range is for every force constant being 0.1 eV/Å² stiffer or softer, and a permittivity is given as over a value where a direction that carries a dipole is too flat to resolve. The permittivity between two fields is the change in electric displacement over the change in field, each applied to the relaxed cell. An axis's soft mode is the lowest transverse vibration that gives at least a tenth of the ions' permittivity along it, or else the one that gives most. Where several give about a tenth, a slight change in the forces can change which that is. A negative frequency is an imaginary one. A polar distortion is one that allows a polarisation which the ions on their ideal sites wouldn't, and may be only a dopant's off-centring. Shifts are from the nearest ideal sites, less the anions' mean shift. Their polarisation has no part from the electrons, and includes that of the atoms that move around a dopant or vacancy, which isn't ferroelectricity. Space groups hold within 0.012 Å, and coordinations are Hoppe's effective ones. A cell's framework is the bonds of the cations on Ti's sites, up to 1.3 times each one's mean length. The cell counts as its phase while it keeps most of the ideal framework's bonds, gains few others, and keeps roughly its shape, so it may be tilted, distorted, or rebuilt around a dopant.", "known_errors": ["Against measurements, where the first method is judged by marks that were set beforehand. In these checks alone, a cell with any polar distortion counts as having a 1/ε of 0, since none of the measured crystals is ferroelectric.", "1/ε of titanates and KTaO₃ at room temperature, in r²SCAN+rVV10, PBEsol and the LDA: 5 values are off by a mean 46%, 61% and 32%, or with signs −43%, −61% and −12% (mark 20%). That misses. Scored again afterwards, with each polar cell's own permittivity: 5 values are off by a mean 36%, 42% and 32%, or with signs −33%, −41% and −12%.", "1/ε of rutile, titanates and BaZrO₃ under 50 K, in r²SCAN+rVV10, PBEsol and the LDA: 6 values are off by a mean 32%, 49% and 31%, or with signs −27%, −49% and −2.7% (mark 20%). That misses.", "1/ε between undoped oxides or their axes, in r²SCAN+rVV10, PBEsol and the LDA: 20 changes are off by 23%, 24% and 26% of their mean size (mark 50%); the sign is right in 20, 20 and 20 of 20 (mark 80%). That passes. Scored again afterwards, with each polar cell's own permittivity: 20 changes are off by 24%, 26% and 26% of their mean size; the sign is right in 20, 19 and 20 of 20.", "1/ε with doping or alloying, in rutile, perovskites and MgO, where Al in rutile has only a sign, in r²SCAN+rVV10, PBEsol and the LDA: 7 changes are off by 132%, 122% and 136% of their mean size (mark 50%); the sign is right in 8, 5 and 7 of 10 (mark 80%). That misses. Scored again afterwards, with each polar cell's own permittivity: 7 changes are off by 62%, 72% and 63% of their mean size; the sign is right in 8, 6 and 7 of 10.", "Whether a crystal, alloy or strained film is ferroelectric when cold, in r²SCAN+rVV10, PBEsol and the LDA: it's right in 17, 15 and 17 of 19 (mark 80%). That passes.", "SrTiO₃'s permittivity between ±1 MV/cm at room temperature, from a fit that is probably extrapolated, and which of two directions in rutile a field lowers more, in r²SCAN+rVV10, PBEsol and the LDA: 1 value is off by 39%, 54% and 17%, or with signs 39%, 54% and 17% (mark 30%); the sign is right in 1, 1 and 1 of 1 (mark 100%). That misses.", "Undoped oxides' soft modes at room temperature, in r²SCAN+rVV10, PBEsol and the LDA: 11 values are off by a mean 17%, 27% and 15%, or with signs −14%, −27% and −9% (mark 15%). That misses.", "Undoped oxides' lattice constants at room temperature, in r²SCAN+rVV10, PBEsol and the LDA: 12 values are off by a mean 0.2%, 0.3% and 1.2%, or with signs −0.2%, −0.3% and −1.2% (mark 0.5%). That passes.", "Undoped oxides' optical permittivity, which for the first method is PBEsol's on its structure, in r²SCAN+rVV10, PBEsol and the LDA: 7 values are off by a mean 15%, 16% and 15%, or with signs 15%, 16% and 15% (mark 10%). That misses.", "Undoped oxides' gaps, mostly optical ones, in HSE06, the dielectric-dependent hybrid, r²SCAN+rVV10, PBEsol and the LDA: 18 values are off by a mean 8%, 6%, 29%, 42% and 40%, or with signs −2.6%, 3.0%, −29%, −42% and −40% (mark 10%); 11 changes are off by 38%, 20%, 38%, 48% and 43% of their mean size (mark 50%); the sign is right in 10, 11, 10, 9 and 10 of 11 (mark 80%). That passes.", "Undoped SrTiO₃ is slightly ferroelectric here in r²SCAN+rVV10 and PBEsol, but not in the LDA, so a change that undoes this can raise its permittivity. The real crystal isn't polar even when cold, because of its ions' quantum motion, which is left out here.", "A ferroelectric cell's permittivity is that of one frozen domain. So a dopant or strain that makes it more polar can lower it here, and yet raise it at room temperature, by bringing the Curie point nearer. No such permittivity has a check against measurements.", "A finer k-mesh moved a soft mode's force constant by up to 0.1 eV/Å² in rutile, anatase and SrTiO₃, which is about 3% of a permittivity of 100, and 30% of one of 1,000. Equivalent axes can differ by as much. Four cases were repeated whole on finer meshes, which moved their gaps by under 1%.", "In the first 63 repeats in Quantum ESPRESSO, with other potentials, PBEsol's 1/ε differed by a median 3%. Soft crystals differed more: KTaO₃'s permittivity was about 330 here and 2,500 there, and BaO's 109 and 75.", "A doped cell is one arrangement, and not an average over them. So the arrangement, and the cell's shape, can decide the sign of a change, and of a trend with the share.", "The learned potential slightly favours polar forms. Of the first 135 cells that were searched again from another seed, two ended lower, by 1 and 4 meV per formula unit. "], "doubts": ["Some of these results are doubtful; see the notes after them."], "principal_static_permittivities": {"r²SCAN+rVV10": [133, "over 130", 500], "LDA": [86.5, 91.6, 215]}, "optical_permittivity_along_a_b_c": {"LDA": [5.65, 5.66, 5.69]}, "its_share_of_the_ions'_permittivity": {"r²SCAN+rVV10": [0.97, 0.12, 0.46], "LDA": [0.66, 0.42, 0.27]}, "gap_eV": {"r²SCAN+rVV10": 2.2, "LDA": 1.86, "HSE06": 3.34, "dielectric-dependent hybrid": 3.4}, "dielectric-dependent_hybrid's_share_of_exact_exchange": 0.176, "space_group": {"r²SCAN+rVV10": "Pmm2, with a polar distortion", "PBEsol": "Pm, with a polar distortion", "LDA": "Pmm2, with a polar distortion"}, "a_b_c_A": {"r²SCAN+rVV10": [3.902, 3.881, 3.883], "LDA": [3.854, 3.834, 3.853]}, "angles_deg": {"r²SCAN+rVV10": [90.0, 90.0, 90.0], "LDA": [90.0, 90.0, 90.0]}, "volume_per_formula_unit_A3": {"r²SCAN+rVV10": 58.8, "LDA": 56.95}, "polarisation_of_the_ions'_shifts_by_formal_charges_uC_per_cm2": {"r²SCAN+rVV10": 1.3, "LDA": 3.0}, "what_explains_them_in_r²SCAN+rVV10": {"by_element": {"Sr": {"shortest_bond_A": 2.648, "coordination": 11.3, "largest_shift_A": 0.06}, "Ti": {"shortest_bond_A": 1.919, "coordination": 6.0, "largest_shift_A": 0.03}, "Ga": {"shortest_bond_A": 1.829, "coordination": 4.9, "largest_shift_A": 0.12}, "O": {"largest_shift_A": 0.2}}, "framework's_bonds": {"ideal": 46, "lost": 0, "new": 0}, "cations_on_the_sites_beside_each_anion_vacancy": ["Ga Ga"], "valence_edge": {"elements'_shares": {"O": 0.99}}, "conduction_edge": {"elements'_shares": {"Ti": 0.95}}}, "r²SCAN+rVV10_structure": {"cell_A": [[7.804, 0.0, 0.0], [0.0, 7.761, 0.0], [0.0, 0.0, 7.767]], "fractional_positions": {"Sr": "0.0000 0.0001 0.9988; 0.0000 0.0001 0.5012; 0.0000 0.4991 0.9999; 0.0000 0.4991 0.5001; 0.5000 0.9941 0.0046; 0.5000 0.9941 0.4954; 0.5000 0.5040 0.0049; 0.5000 0.5040 0.4951", "Ti": "0.2543 0.2491 0.2500; 0.2476 0.7492 0.2500; 0.2541 0.7489 0.7500; 0.7457 0.2491 0.2500; 0.7524 0.7492 0.2500; 0.7459 0.7489 0.7500", "Ga": "0.2342 0.2505 0.7500; 0.7658 0.2505 0.7500", "O": "0.2695 0.2495 0.9971; 0.0000 0.2409 0.2500; 0.2579 0.9998 0.2500; 0.2695 0.2495 0.5029; 0.0000 0.2582 0.7500; 0.2637 0.0027 0.7500; 0.2477 0.7496 0.0004; 0.0000 0.7613 0.2500; 0.2378 0.5005 0.2500; 0.2477 0.7496 0.4996; 0.0000 0.7446 0.7500; 0.2748 0.4970 0.7500; 0.7305 0.2495 0.9971; 0.5000 0.2614 0.2500; 0.7421 0.9998 0.2500; 0.7305 0.2495 0.5029; 0.7363 0.0027 0.7500; 0.7523 0.7496 0.0004; 0.5000 0.7417 0.2500; 0.7622 0.5005 0.2500; 0.7523 0.7496 0.4996; 0.5000 0.7552 0.7500; 0.7252 0.4970 0.7500"}}, "notes_on_the_results": {"doubts": ["In r²SCAN+rVV10 and PBEsol a vibration that carries a dipole is so soft that the static permittivity along a (the most polarisable axis in PBEsol) is uncertain by more than 20%.", "The functionals differ more than twofold on the static permittivity along a (the most polarisable axis in PBEsol).", "In r²SCAN+rVV10, PBEsol and the LDA the cell is polar, so its permittivity may be a frozen ferroelectric's, and far from that at room temperature.", "In r²SCAN+rVV10 and PBEsol a vibration is so flat that the space group, and the directions of any tilts or polarisation, aren't settled."]}, "run_times": ["a search with the learned potential PET-MAD (39 atoms): 272 s on 16 vCPUs (AMD EPYC).", "a search with the learned potential PET-MAD (39 atoms): 353 s on 32 vCPUs (AMD EPYC).", "PBEsol relaxation in VASP, 3 runs (39 atoms): 202 to 964 s each on 32 vCPUs (AMD EPYC).", "PBEsol forces on displaced atoms in VASP, 12 runs (39 atoms): 917 to 2,410 s each on 32 vCPUs (AMD EPYC, Intel Xeon).", "r²SCAN+rVV10 relaxation in VASP, 2 runs (39 atoms): 1,693 to 3,648 s each on 32 vCPUs (AMD EPYC).", "PBEsol permittivity and Born charges by perturbation theory in VASP, 2 runs (39 atoms): 1,670 to 1,725 s each on 32 vCPUs (AMD EPYC).", "r²SCAN+rVV10 forces on displaced atoms in VASP, 4 runs (39 atoms): 806 to 1,297 s each on 32 vCPUs (AMD EPYC, Intel Xeon).", "r²SCAN+rVV10 forces on a crystal that slides across the grid in VASP (39 atoms): 1,443 s on 16 vCPUs (Intel Xeon).", "r²SCAN+rVV10 relaxation under constant forces in VASP, 3 runs (39 atoms): 984 to 1,781 s each on 32 vCPUs (AMD EPYC).", "r²SCAN+rVV10 levels on a fine mesh in VASP (39 atoms): 776 s on 32 vCPUs (Intel Xeon).", "PBEsol relaxation under constant forces in VASP (39 atoms): 515 s on 32 vCPUs (Intel Xeon).", "PBEsol levels on a fine mesh in VASP, 2 runs (39 atoms): 381 to 805 s each on 32 vCPUs (AMD EPYC, Intel Xeon).", "LDA relaxation in VASP (39 atoms): 438 s on 32 vCPUs (AMD EPYC).", "LDA forces on displaced atoms in VASP, 2 runs (39 atoms): 577 to 1,314 s each on 32 vCPUs (AMD EPYC).", "LDA permittivity and Born charges by perturbation theory in VASP (39 atoms): 1,330 s on 32 vCPUs (AMD EPYC).", "LDA relaxation under constant forces in VASP (39 atoms): 525 s on 32 vCPUs (AMD EPYC).", "LDA levels on a fine mesh in VASP (39 atoms): 725 s on 32 vCPUs (AMD EPYC).", "HSE06 single point in VASP (39 atoms): 859 s on 32 vCPUs (Intel Xeon).", "dielectric-dependent hybrid single point in VASP (39 atoms): 1,124 s on 32 vCPUs (AMD EPYC)."]}